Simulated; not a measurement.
{"formula": "Mg3Cd", "space_group": "P6_3/mmc", "property": "relaxed structure and ground state", "method": {"name": "optB88-vdW", "program": "VASP 6.6.1", "in_general": "The crystal is relaxed with density functional theory in VASP, a plane-wave PAW code, using optB88-vdW, a nonlocal van der Waals functional, with spin. DFT starts from a learned potential's guess (PET-MAD or PET-OMat) where that lies near the starting structure, and from the starting structure too where the guess goes far. A few collinear magnetic orders are tried wherever a moment survives, and the relaxation keeps the starting symmetry unless such an order lowers it. All this is at 0 K, for perfectly ordered crystals, without zero-point energy, spin–orbit coupling or a Hubbard U. VASP gives the energies, forces and stresses, and our own optimiser moves the atoms and the cell, with the stress corrected for the finite cutoff."}, "values": {"volume_Å3_per_atom": 21.64, "density_g_per_cm3": 3.56, "formation_energy_eV_per_atom": -0.082, "band_gap_eV": 0.0, "magnetic_order": "none"}, "structure": {"cell": {"a": 6.27, "c": 5.084}, "sites": [["Mg", "6h", 0.8322, 0.6644, 0.25], ["Cd", "2c", "1/3", "2/3", 0.25]], "relaxed_in": "optB88-vdW", "starting_structure": "a calculated one from the Materials Project", "before_relaxation": {"space_group": "P6_3/mmc", "cell": {"a": 6.3, "c": 4.947}, "sites": [["Mg", "6h", 0.8325, 0.665, 0.25], ["Cd", "2c", "1/3", "2/3", 0.25]]}}, "notes_on_the_results": {"notes": ["Relaxed Mg₃Cd: space group P6_3/mmc, 8 atoms in the primitive cell, 21.64 Å³ per atom, 3.56 g/cm³", "Neighbours: Mg has 4 Cd (2 at 3.11 and 2 at 3.14 Å) and 8 Mg (2 at 3.11, 4 at 3.13 and 2 at 3.16 Å) [anticuboctahedron]. Cd has 12 Mg (6 at 3.11 and 6 at 3.14 Å) [anticuboctahedron].", "Formation energy: −0.082 eV per atom, from hcp Mg (space group P6_3/mmc) and hcp Cd (space group P6_3/mmc).", "Magnetism: no moments survive from a start with parallel spins.", "Band gap (optB88-vdW): none, so it is a metal. The density of states at the Fermi level, averaged over about 0.1 eV, is 0.34 per eV per atom."]}, "run_times": {"this_calculation": ["VASP, optB88-vdW single point, 2 runs (8 atoms): 28 s (36 k-points, spin-polarised, light settings) and 65 s (392 k-points) on 16 vCPUs (AMD EPYC).", "The learned potential PET-OMat, finite-difference Hessian to precondition DFT's relaxation, 2 runs (8 atoms): 8 to 9 s each on 4 vCPUs (AMD EPYC).", "VASP, optB88-vdW relaxation, 2 runs (8 atoms): 3.1 min (150 k-points, 6 steps) and 3.5 min (392 k-points, 4 steps) on 16 vCPUs.", "VASP, optB88-vdW single point with band energies (8 atoms, 392 k-points, bands at 92 k-points): 2.1 min on 16 vCPUs (AMD EPYC).", "Together these used 2.8 vCPU-hours."]}}